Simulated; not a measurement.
{"formula": "TlBa2(OH)7", "space_group": "C2/c", "property": "dielectric response", "method": {"name": "r²SCAN perturbation theory, at 0 K", "program": "dft"}, "notes": ["Harmonic stretches of bonds to H lie several per cent above the real ones.", "Any group that turns in the real crystal, and would add to the static permittivity, is held here in one orientation.", "The indices and the reflectance, at normal incidence, hold well below the gap and above the vibrations, and the polarisability is by Clausius and Mossotti's relation. A single permittivity is a mean over directions, and the single index and the reflectance follow from the mean electronic permittivity. The principal indices are listed lowest first, and the birefringence is their spread.", "Tensors have x along a and y in the plane of a and b, and a Born tensor is that of the atom at its site's listed position, with a row for each direction of the field. An element's sites are numbered in the structure's order.", "The listed frequencies are harmonic, at Γ and transverse, with each degenerate set given once. Stability away from Γ wasn't calculated.", "The values leave out spin–orbit coupling.", "The remaining notes are on the crystal's structure and ground state.", "The gap in r²SCAN is typically 20 to 30% too narrow, by our tests."], "values": {"static_permittivity": 11.7, "electronic_permittivity": 3.04, "ionic_permittivity": 8.7, "refractive_index": 1.74, "principal_refractive_indices": [1.726, 1.744, 1.761], "birefringence": 0.035, "reflectance_below_the_gap": 0.073, "electronic_polarisability_Å3_per_formula_unit": 19.6, "static_permittivity_tensor": [[12.6, 0, -1.3], [0, 7.44, 0], [-1.3, 0, 15.1]], "electronic_permittivity_tensor": [[2.98, 0, 0], [0, 3.04, 0], [0, 0, 3.1]], "born_charges_e": [{"site": "Tl", "mean": 3.14, "tensor": [[2.87, 0.11, 0.06], [0.06, 3.24, -0.06], [0.07, 0, 3.31]]}, {"site": "Ba", "mean": 2.6, "tensor": [[2.63, 0, -0.12], [-0.04, 2.63, -0.04], [-0.05, 0.08, 2.54]]}, {"site": "O1", "mean": -1.63, "tensor": [[-1.97, 0, -0.31], [0, -1.2, 0], [-0.2, 0, -1.72]]}, {"site": "O2", "mean": -1.63, "tensor": [[-1.73, -0.15, -0.17], [-0.12, -1.44, 0.06], [-0.12, 0.01, -1.71]]}, {"site": "O3", "mean": -1.65, "tensor": [[-1.52, -0.16, -0.19], [-0.3, -1.74, 0.05], [-0.16, 0.11, -1.67]]}, {"site": "O4", "mean": -1.58, "tensor": [[-1.43, -0.14, 0.17], [-0.22, -1.44, -0.01], [0.2, -0.06, -1.88]]}, {"site": "H1", "mean": 0.32, "tensor": [[0.52, 0, 0.07], [0, 0.09, 0], [-0.01, 0, 0.36]]}, {"site": "H2", "mean": 0.57, "tensor": [[0.64, -0.18, 0.54], [0.01, 0.19, 0.06], [0.46, -0.13, 0.87]]}, {"site": "H3", "mean": 0.4, "tensor": [[0.23, 0.03, -0.1], [0.09, 0.42, -0.05], [-0.18, -0.09, 0.56]]}, {"site": "H4", "mean": 0.37, "tensor": [[0.47, -0.17, -0.03], [-0.12, 0.32, 0.05], [-0.09, 0.11, 0.31]]}], "infrared_active_frequencies_cm-1": [28, 54, 63, 76, 87, 89, 97, 101, 113, 121, 147, 154, 171, 179, 181, 196, 201, 214, 220, 234, 260, 263, 289, 298, 304, 305, 325, 345, 348, 445, 446, 518, 576, 664, 715, 721, 743, 782, 808, 826, 884, 925, 1096, 1154, 3271, 3351, 3648, 3649, 3690, 3701, 3777], "permittivity_that_each_adds": [1.03, 0.0, 0.01, 0.06, 0.13, 0.0, 0.09, 0.99, 0.12, 1.15, 1.19, 0.01, 0.32, 1.12, 0.37, 0.01, 0.16, 0.36, 0.22, 0.23, 0.08, 0.08, 0.14, 0.01, 0.22, 0.01, 0.02, 0.0, 0.05, 0.11, 0.0, 0.13, 0.01, 0.02, 0.01, 0.12, 0.0, 0.02, 0.02, 0.0, 0.0, 0.0, 0.01, 0.0, 0.03, 0.0, 0.0, 0.0, 0.0, 0.0, 0.0], "other_optical_frequencies_cm-1": [60, 77, 84, 87, 90, 98, 133, 144, 153, 153, 172, 185, 187, 203, 216, 230, 235, 243, 257, 271, 279, 280, 296, 298, 312, 366, 437, 438, 516, 567, 675, 709, 756, 761, 783, 820, 842, 873, 930, 1094, 1151, 3284, 3344, 3647, 3651, 3691, 3701, 3777], "highest_polar_longitudinal_frequency_cm-1": 3778}, "structure": {"cell": {"a": 11.915, "b": 6.512, "c": 10.591, "beta": 98.65}, "sites": [["Tl", "4c", 0.25, 0.25, 0], ["Ba", "8f", 0.1197, 0.1885, 0.6327], ["O", "4e", 0, 0.5099, 0.25], ["O", "8f", 0.0972, 0.051, 0.8986], ["O", "8f", 0.1678, 0.4539, 0.4575], ["O", "8f", 0.1894, 0.2081, 0.196], ["H", "4e", 0, 0.362, 0.25], ["H", "8f", 0.1073, 0.4834, 0.3855], ["H", "8f", 0.1322, 0.0603, 0.3577], ["H", "8f", 0.1385, 0.3222, 0.2023]], "relaxed_in": "r²SCAN", "starting_structure": "a calculated one from the Materials Project"}, "ground_state": {"method": "r²SCAN", "program": "dft", "energy_above_hull_meV_per_atom": 0, "magnetic_order": "none"}, "notes_on_the_results": {"notes": ["Of the 8.70 that the ions add to the mean permittivity, 1.19 comes from the vibration at 147 cm⁻¹ (kinetic energy 86% O), 1.15 from that at 121 cm⁻¹ (77% O and 12% Tl) and 1.12 from that at 179 cm⁻¹ (81% O). The lowest vibration that adds 0.1 or more is at 28 cm⁻¹ (50% Tl, 34% Ba and 13% O), and adds 1.03. The polar vibrations' mean frequency, weighted by what each adds and taken over inverse squares, is 72 cm⁻¹.", "The lowest optical vibration's kinetic energy is 50% Tl, 34% Ba and 13% O, and the highest one's 94% H.", "The structure's symmetry forbids piezoelectricity."], "on_the_method": {"known_error": "In our tests against measurements, in r²SCAN, electronic permittivities of main-group and closed-shell compounds were typically 4% too high (65 crystals), and static ones under 20 were 4% off (85, mostly measured at room temperature), but no tested crystal was molecular or hydrogen-bonded."}}, "run_times": {"this_property": ["r²SCAN DFPT Γ-point phonons, permittivity and Born charges with their ground state (34 atoms, 24 k-points, further k-points of its own for the field's response): 61 s on 16 vCPUs (AMD EPYC)."]}}